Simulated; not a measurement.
{"formula": "La(SeO3)F", "space_group": "P2_1/c", "property": "band gap under pressure", "method": {"name": "r²SCAN, from cells of slightly less and more volume with the shape and atoms relaxed, at 0 K", "program": "dft", "known_error": "In our tests of r²SCAN on nine mostly stiff crystals without moments, the gap's dE/d ln V was on average 1.0 eV from the measured one and its dE/dP 7 meV per GPa, though a soft crystal's error per GPa can be many times that."}, "notes": ["The remaining notes are on the crystal's structure and ground state.", "A crystal with this formula and space group has been made, but this one began from another, predicted structure, and needn't have the same arrangement of atoms.", "The gap in r²SCAN is typically 20 to 30% too narrow, by our tests."], "caution": "Some of these results are doubtful; see the notes after them.", "values": {"gap_slope_with_pressure_meV_per_GPa": -10.7, "gap_slope_with_log_volume_eV": 0.51, "least_direct_gap_slope_with_log_volume_eV": -0.83, "hydrostatic_bulk_modulus_GPa": 47.8}, "structure": {"cell": {"a": 6.918, "b": 7.191, "c": 7.596, "beta": 102.03}, "sites": [["La", "4e", 0.1521, 0.129, 0.3181], ["Se", "4e", 0.3481, 0.6101, 0.2874], ["O", "4e", 0.1807, 0.0389, 0.6523], ["O", "4e", 0.1817, 0.7113, 0.7804], ["O", "4e", 0.4922, 0.6772, 0.1457], ["F", "4e", 0.1732, 0.1111, 0.0135]], "relaxed_in": "r²SCAN", "starting_structure": "a guess, made by putting other elements into another crystal's structure, and relaxing or resizing it with learned potentials"}, "ground_state": {"method": "r²SCAN", "program": "dft", "energy_above_hull_meV_per_atom": 22, "band_gap_eV": 4.79, "magnetic_order": "none"}, "notes_on_the_results": {"notes": ["With 2% less and more volume (steps of 0.02 in ln V), and the shape and atoms relaxed, the pressure changes by +0.97 and −0.95 GPa, which is a bulk modulus of 47.8 GPa. Each 1% of volume changes a by 0.12%, b by 0.37% and c by 0.35%, and the angles too.", "The r²SCAN gap changes by −9 meV when squeezed and by +11 meV when stretched, so dE/d ln V is 0.51 eV and dE/dP is −10.7 meV per GPa.", "The least direct gap changes by +13 meV when squeezed and by −20 meV when stretched, so its dE/d ln V is −0.83 eV and its dE/dP is 17.4 meV per GPa.", "A slope of under 1 eV in the volume is within the method's error, so even its sign is unsure.", "The remaining notes are on the crystal's structure and ground state.", "Another structure of this formula, one from the Materials Project in space group P2_1/c too but with its atoms arranged differently, lies 18 meV per atom below the crystal."]}, "run_times": {"this_property": ["r²SCAN relaxation in a fixed cell, 9 runs (24 atoms, 120 k-points): from 33 s (5 steps) to 85 s (6 steps) on 16 vCPUs (Intel Xeon), summing to 8.8 min.", "r²SCAN single point with band energies, 3 runs (24 atoms, 24 k-points): from 8 s to 15 s (both of those: bands at 52 k-points) on 16 vCPUs, summing to 36 s.", "Together these used 2.5 vCPU-hours."]}}